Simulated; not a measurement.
{"formula": "Ba(IO3)2·H2O", "space_group": "C2/c", "property": "the elastic constants, and the bulk, shear and Young's moduli", "method": {"name": "small strains, starting from the crystal as relaxed in revPBE+D3", "program": "our DFT code", "run_in": "revPBE+D3", "as_run": ["Our DFT code strained the relaxed crystal, in revPBE+D3."], "in_general": "The cell is strained slightly along each independent direction, its atoms are relaxed, and the elastic constants are read from the stresses, in the ground state's own method and magnetic order. The moduli are Hill's means for a dense polycrystal at 0 K. They say how a perfect crystal gives at first, and nothing of when it yields or breaks. Our DFT code, VASP or ABINIT gives the forces and stresses, and our own scripts fit the constants to them. Outside our DFT code they also relax the atoms, and they correct VASP's stress for its cutoff."}, "notes": ["Our DFT code strained the relaxed crystal, in revPBE+D3."], "caution": "Some of these results are doubtful; see the notes after them.", "values": {"bulk_modulus_in_GPa": null, "shear_modulus_in_GPa": null, "Young's_modulus_in_GPa": null}, "structure": {"cell": {"a": 13.371, "b": 8.021, "c": 9.062, "beta": 131.25}, "sites": [["Ba", "4e", 0, 0.1366, 0.25], ["H", "8f", 0.0338, 0.269, 0.8635], ["I", "8f", 0.184, 0.4647, 0.6933], ["O", "4e", 0, 0.8009, 0.25], ["O", "8f", 0.084, 0.3417, 0.0892], ["O", "8f", 0.149, 0.0522, 0.6361], ["O", "8f", 0.1818, 0.408, 0.4955]], "relaxed_in": "revPBE+D3", "starting_structure": "a measured one from the Crystallography Open Database"}, "notes_on_the_results": {"notes": ["Stiffness: a strain of about 1% moves atoms by up to 0.41 Å, too far for the stresses to be taken as linear in it, so there are no reliable elastic constants. The crystal is very soft along that motion, or unstable. Atoms of the site O1 move furthest, one of them roughly along [101], under the strain ε₂ = −1%, ε₄ = +1.5% (x along a and y in the plane of a and b).", "A linear fit to the stresses all the same gives, in GPa, C₁₁ = 46.8, C₁₂ = 16.1, C₁₃ = 15.5, C₂₂ = 40.3, C₂₃ = 23.2, C₃₃ = 82.3, C₄₄ = 2.1, C₅₅ = 10.5, C₆₆ = −8.0, C₁₅ = 0.8, C₂₅ = −4.8, C₃₅ = 2.0, C₄₆ = 13.1 (atoms relaxed under strains of about 1%, x along a and y in the plane of a and b). By those the crystal would be mechanically unstable. These numbers may be far off, and don't count as results."]}, "run_times": {"this_calculation": ["Our DFT code, revPBE+D3 relaxation in a fixed cell for the elastic constants, 8 runs (24 atoms, 60 k-points): from 9 s (6 steps) to 32 s (9 steps) on 16 vCPUs, summing to 2.5 min."]}}